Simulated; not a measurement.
{"formula": "K2Zn3RuF12", "space_group": "R-3m", "property": "relaxed structure and formation energy", "method": {"name": "r²SCAN", "program": "dft", "known_error": "On oxides and halides in our tests, it missed measured formation enthalpies by 0.07 eV per atom and volumes by 1% on average. Its competing phases and elements may have used any of our builds. Put on one zero, their energies agreed within 0.13 meV per atom in nine of ten, but about one magnetic run in fifty ended in another state."}, "notes": ["A learned potential took the relaxation's first steps, and DFT finished it. No distortion of lower symmetry was looked for, except any that an order of spins or orbitals brings, so the crystal may be unstable against one.", "The hull is built from a list of measured and predicted phases of these elements, in the same method. Most of those were relaxed by a learned potential and then loosely by DFT, which in a few left the potential's cell as it was.", "In our tests the cohesive energies of 22 transition metals missed by 0.4 eV per atom on average, and a compound carries its elements' errors in proportion.", "A label such as F1 counts that element's sites, in the structure's order.", "The formation energy is relative to bcc K, hcp Zn, hcp Ru and F₂ molecules.", "Our list of phases has no other structure of this formula, so none was compared.", "The calculation leaves out spin–orbit coupling, which is strong on Ru, and can change or remove the moments, and with them the order and any gap.", "r²SCAN can choose the wrong magnetic order, or give one to a crystal that really has none."], "caution": "Some of these results are doubtful; see the notes after them.", "structure": {"cell": {"a": 7.216, "c": 18.73}, "sites": [["K", "6c", 0, 0, 0.4072], ["Zn", "9d", 0.5, 0, 0.5], ["Ru", "3a", 0, 0, 0], ["F", "18h", 0.1299, 0.8701, 0.9449], ["F", "18h", 0.1353, 0.8647, 0.19]], "relaxed_in": "r²SCAN", "before_relaxation": {"source": "a calculated one from the Alexandria database", "space_group": "R-3m", "cell": {"a": 7.312, "c": 19.247}, "sites": [["K", "6c", 0, 0, 0.4053], ["Zn", "9d", 0.5, 0, 0.5], ["Ru", "3a", 0, 0, 0], ["F", "18h", 0.1292, 0.8708, 0.9446], ["F", "18h", 0.1358, 0.8642, 0.1911]]}}, "values": {"formation_energy_eV_per_atom": -2.523, "energy_above_hull_meV_per_atom": 71, "cohesive_energy_eV_per_atom": 3.8, "band_gap_eV": 0.77, "gap_is_direct": false, "least_direct_gap_eV": 0.8, "density_g_per_cm3": 3.56, "volume_Å3_per_atom": 15.64, "magnetic_order": "ferromagnetic", "kind_of_order_is_decided_in_this_method": false, "net_moment_μB_per_formula_unit": 2.0, "dimensions_of_bonding": 3, "is_polar": false, "nearest_neighbours_Å": {"Ru–F": 1.92, "Zn–F": 1.97, "K–F": 2.8}, "neighbours": {"K": "6 F (3 at 2.80 and 3 at 3.30 Å) [3 more F at 3.51 Å]", "Zn": "6 F (4 at 1.97 and 2 at 2.14 Å) [ZnF₆ octahedron, angles 84 to 96°]", "Ru": "6 F at 1.92 Å [RuF₆ octahedron, angles 86 to 94°]", "F1": "1 Ru at 1.92 Å and 1 Zn at 2.14 Å (Ru–F–Zn 135°)", "F2": "2 Zn at 1.97 Å (133° apart) and 2 K at 2.80 and 3.30 Å"}, "shortest_distances_of_other_pairs_Å": {"K–K": 3.48, "Zn–Zn": 3.61, "Zn–Ru": 3.75}, "lowest_mixture_of_other_formulas": [{"formula": "ZnF2", "space_group": "P4_2/mnm", "share_of_atoms": 0.5, "formation_energy_eV_per_atom": -2.591, "structure_is_from": "the Materials Project"}, {"formula": "K2RuF6", "space_group": "P-3m1", "share_of_atoms": 0.5, "formation_energy_eV_per_atom": -2.597, "structure_is_by_analogy": true}], "energy_above_that_mixture_meV_per_atom": 71}, "notes_on_the_results": {"notes": ["Another state ties with parallel spins, which are shown by convention.", "Through its 6 F, Zn shares corners with 4 Zn (Zn–F–Zn 133°) and 2 Ru. Through its 6 F, Ru shares corners with 6 Zn. That count leaves out K.", "The magnetic order is undecided, since the lowest states are too close to rank with confidence. The spins lie 7.2 Å or more apart and hardly couple, so they would be paramagnetic at all but the lowest temperatures.", "The band gap is indirect, from the zone-boundary point k = (0.5, 0, 0.5) to the zone-boundary point k = (0, 0.5, 1). Both edges of the gap belong to the minority spin. The least direct gap within one spin lies at the zone-boundary point k = (0, 0.5, 1). Here k is in the reciprocal axes of the conventional cell.", "Without a U, the gap in r²SCAN of a compound with moments on an open d shell can be several times too narrow."]}, "run_times": {"relaxation_and_ground_state": ["The learned potential PET-MAD, first guess at the structure, which DFT may not use (18 atoms): 10 s on 4 vCPUs (Intel Xeon).", "r²SCAN single point, 3 runs (18 atoms): from 11 s (4×4×4 k-mesh, light settings) to 17 s (50 k-points, spin-polarised) on 4 vCPUs (Intel Xeon), summing to 43 s.", "r²SCAN single point, 7 runs (spin-polarised): from 10 s (18 atoms, 150 k-points) to 26 s (36 atoms, 32 k-points, light settings) on 16 vCPUs (Intel Xeon), summing to 1.9 min.", "r²SCAN relaxation (18 atoms, 4×4×4 k-mesh, spin-polarised, 5 steps): 12 s on 16 vCPUs (Intel Xeon).", "r²SCAN single point with band energies, 2 runs (18 atoms, 150 k-points, spin-polarised): 21 s (bands at 63 k-points) and 33 s (bands at 52 k-points) on 16 vCPUs (Intel Xeon).", "Together these used 51 vCPU-minutes."]}}